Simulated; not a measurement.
{"formula": "RhRuO4", "space_group": "I4_1md", "property": "optical response and colour of a metal", "method": {"name": "r²SCAN", "program": "dft", "known_error": "In our tests on 21 metals, its reflectance near 633 nm missed the measured one by 4 percentage points in the median, but by 19 to 28 in copper, TiN and AuAl₂, and in an earlier test by 38 in VN."}, "notes": ["The spectrum is that of independent particles, without local fields or spin–orbit coupling. The free electrons' damping isn't calculated, but taken as 0.1 eV. The transitions between bands are smeared by 0.1 eV, and their lifetimes, which would smooth peaks and dips, are left out.", "A reflectance is a flat surface's at normal incidence, and the colour is that of its mirror reflection in daylight. They and ε are means over polarisations. The film is free-standing and has that mean ε, and the sunlight is AM1.5G. The sphere is far smaller than the wavelength, and a value for a range is a mean over photon energy. The dip is the lowest clear local minimum from 390 to 750 nm, and its place is only rough.", "These are the figures of the magnetic order that is given, and can change much with that order. The plasma energy and colour can be far off if the moments are false.", "The lowest plasmon is taken as the first energy at which ε₁ rises through zero with an ε₂ under 2, or under 5 if that zero is sharp. The strongest peak of energy loss can lie far higher. Over 8 eV ε₁ often grazes zero, so the plasmon can be many eV wide, and another zero could have counted. Its energy hasn't been tested against measurement.", "The remaining notes are on the crystal's structure and ground state.", "Without a U, r²SCAN can turn an insulating oxide or halide with moments into a metal.", "r²SCAN can give a metal moments that are too large, or that the real one lacks, and can choose the wrong order."], "caution": "The crystal's structure or ground state is in some doubt; see the notes after the results.", "values": {"unscreened_plasma_energy_of_free_electrons_eV": 2.19, "least_unscreened_plasma_energy_over_polarisations_eV": 1.66, "polarisation_of_plasmon_and_onset": "across c", "lowest_plasmon_eV": 9.92, "interband_onset_eV": null, "reflectance_percent": {"450 nm": 27, "550 nm": 29, "633 nm": 37, "650 nm": 38}, "permittivity_at_633_nm": {"ε1": 1.0, "ε2": 8.1}, "dip_in_reflectance": {"wavelength_nm": 500, "reflectance_percent": 25}, "interband_ε2": {"0.5 eV": 31, "0.75 eV": 20, "1 eV": 18, "1.25 eV": 20, "1.5 eV": 13, "2 eV": 7.8, "3 eV": 6.2, "5 eV": 7.8}, "colour_CIELAB": {"L*": 61, "a*": 9, "b*": 5, "C*": 10}, "sunlight_absorbed_by_an_opaque_piece_percent": 58, "daylight_through_a_10_nm_film_percent": 54, "width_of_hyperbolic_range_eV": 0.0, "absorption_of_a_small_sphere_in_water_um2_per_um3": {"400 to 700 nm": 19, "700 to 1350 nm": 9.7}, "mean_interband_ε2_from_800_to_2500_nm": 19}, "structure": {"cell": {"a": 6.355, "c": 6.189}, "sites": [["Rh", "4a", 0, 0, 0], ["Ru", "4a", 0, 0, 0.4993], ["O", "8b", 0, 0.192, 0.2526], ["O", "8b", 0, 0.195, 0.7466]], "relaxed_in": "r²SCAN", "starting_structure": "a calculated one from the Alexandria database"}, "ground_state": {"method": "r²SCAN", "program": "dft", "energy_above_hull_meV_per_atom": 7, "magnetic_order": "antiferromagnetic"}, "notes_on_the_results": {"notes": ["The free electrons' plasma energy is 2.19 eV (2.4 across c and 1.7 along c). The plasmon is given for light polarised across c, where the crystal conducts best. That polarisation's ε₁ first rises through zero at 0.88 eV, but with an ε₂ of 17 that is too damped to count as a plasmon. The lowest zero that is sharp, or has little loss, is the plasmon at 9.92 eV.", "Up to 8 eV, the mean ε₂ of the transitions between bands has local peaks of 7.7 at 5.0 eV and 9.4 at 6.4 eV. For light polarised across c, the ε₂ of the transitions between bands is already over 1 at 0.3 eV, the lowest energy that is looked at, so no onset is given. A clear window, in which it stays under 1 just above the plasmon, is looked for only where the plasmon lies under 5 eV.", "At 633 nm, by axis, ε is 2.2 + 8.0i across c and −1.3 + 8.5i along c. Depending on the polarisation, it reflects 34% across c and 43% along c, a contrast of 9 points.", "Between 0.5 and 5 eV, a small sphere of it in water absorbs with its most prominent peak at 2.16 eV, where its cross-section for each volume is 22 μm² per μm³ and ε is 0.29 + 5.8i for the polarisation that absorbs most. By 5 eV that cross-section has risen further, to 40. The sphere's plasmon needs ε₁ near −3.5 and a small ε₂.", "From 1.63 eV to 2.13 eV, ε₁ is negative for one polarisation and positive for another, and that is the widest of several such stretches. But to count as hyperbolic it has to be larger in size than ε₂ in both, and no such range is 0.05 eV wide. Within that stretch it comes nearest at 1.79 eV, where ε is 1.9 + 8.1i across c and −2.5 + 10i along c.", "The remaining notes are on the crystal's structure and ground state.", "The crystal lies 7 meV per atom above another structure of this formula, one from OQMD in space group Cmmm.", "The ground state leaves out spin–orbit coupling, which is strong on Ru, and can change or remove the moments, and with them the order and any gap."]}, "run_times": {"this_property": ["r²SCAN single point with independent-particle optics (12 atoms, 9×9×9 k-mesh, 121 bands, k·p interpolation between the k-points, spin-polarised): 87 s on 16 vCPUs (AMD EPYC)."]}}